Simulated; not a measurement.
{"formula": "CaCo2O4", "space_group": "Pnma", "property": "point defect", "of": {"defect": "F on O's site", "site": ["O", "4c", 0.3026, 0.25, 0.8453]}, "method": {"name": "HSE06 supercell at one k-point, with the atoms held where r²SCAN left them after a search in PBEsol, and corrected for its size", "program": "VASP 6.6.1, with our DFT code for the band gap and the permittivities, and pydefect 0.10.1 for the correction"}, "notes": ["Each charge's spin was chosen at a k-point that splits degenerate levels, and in PBEsol unless another came close there, so a higher one may be the true one. Only the nearest neighbours are listed, so longer bonds may be left out. The host's Co may turn high-spin beside a defect, which wasn't sought, so lower states may have been missed.", "HSE06 may make the gap of a non-magnetic compound of Co far too wide, as it does pyrite's by over 1 eV, so levels may lie nearer one edge or both than is given.", "The remaining notes are on the crystal's structure and ground state.", "A real form can lie above another if it is made at high pressure or temperature. DFT can also misrank two forms, as r²SCAN puts rutile above anatase, and hcp Co above bcc.", "The gap in r²SCAN is typically 20 to 30% too narrow, by our tests."], "caution": "Some of these results are doubtful; see the notes after them.", "structure": {"cell": {"a": 8.763, "b": 2.899, "c": 10.244}, "sites": [["Ca", "4c", 0.2385, 0.25, 0.1638], ["Co", "4c", 0.056, 0.25, 0.3883], ["Co", "4c", 0.0844, 0.25, 0.9024], ["O", "4c", 0.0804, 0.25, 0.5719], ["O", "4c", 0.3026, 0.25, 0.8453], ["O", "4c", 0.3862, 0.25, 0.5235], ["O", "4c", 0.4681, 0.25, 0.288]], "relaxed_in": "r²SCAN", "starting_structure": "a calculated one from the Materials Project"}, "values": {"host_band_gap_eV": 3.56, "stable_charges": [1, 0], "further_charges_may_be_stable": true, "transition_levels": [{"charges": "+1/0", "above_valence_band_eV": 1.36, "below_conduction_band_eV": 2.2}]}, "ground_state": {"method": "r²SCAN", "program": "our DFT code", "energy_above_hull_meV_per_atom": 34, "magnetic_order": "none"}, "notes_on_the_results": {"notes": ["Charges from +1 to −1 were calculated, in a supercell of 112 atoms whose images lie 10.5 Å apart. There, at one mean-value k-point, away from Γ, VASP relaxed 13 defect structures with PBEsol, and then, with r²SCAN, the best at each charge that the defect held. A relaxation stops, often at its first step in the second functional, once it is predicted to gain under 4 meV more in the first or 8 meV in the second, and that gain is counted. One that runs out of steps may have up to 50 meV left. The size correction (after Kumagai and Oba) uses a static permittivity of 11.4 to 11.6 by axis. Of three sites it is on the one that is lowest at a charge of +1, by 0.13 and 0.14 eV in PBEsol. Its other charges were started only there, and on another site its levels may differ. Of the four sites that O has, only three were calculated.", "VASP then ran HSE06 on two of the defect's structures and on the perfect cell, with the atoms held. Those are the states that were stable in r²SCAN or might become so, and the hybrid hasn't tested any other charge. The valence-band top is the perfect cell's highest level, moved by r²SCAN's step from its k-point to the true top, and the gap of 3.6 eV is HSE06's by our DFT code.", "As the Fermi level rises through the gap, the defect's charge goes from +1 to 0. (+1/0) lies 1.36 eV above the valence-band top and 2.20 eV below the conduction-band bottom. No negative state was found to be stable in the gap.", "Counting from the valence-band top, the study from r²SCAN's energies, in the same gap, has (+1/0) at 1.91 eV.", "At a charge of +1, it has 3 Co at 2.05 to 2.09 Å and 2 Ca at 2.42 Å, where O had 3 Co at 1.96 to 2.00 Å and 2 Ca at 2.38 Å. At a charge of 0, with three unpaired electrons and 88% of the atoms' spin on one Co, it has 3 Co at 2.00 to 2.18 Å and 2 Ca at 2.31 to 2.40 Å, where O had 3 Co at 1.96 to 2.00 Å and 2 Ca at 2.38 Å.", "At a charge of 0, HSE06 leaves a force of 0.8 eV/Å, net of any in the perfect cell, on an atom, so that state might gain up to some tenths of an eV by relaxing.", "At a charge of −1 the extra electrons spread widely from each of the search's usual starting structures that settled in PBEsol, whose conduction band lies too low. So four distorted starting structures were relaxed again at a k-point where that band lies 0.07 eV higher. None gave a settled structure with those electrons localised in the gap. A DX centre isn't ruled out.", "The remaining notes are on the crystal's structure and ground state.", "The crystal lies 34 meV per atom above another structure of this formula, one from the Materials Project in space group Pmmn."], "on_the_method": {"known_error": "Twenty donors' levels were 0.13 eV from measured ones on average, but the eight deeper than 0.1 eV were 0.3 off and the worst 1.2."}}, "run_times": {"this_property": ["Our DFT code, r²SCAN single point (28 atoms, 40 k-points): 13 s on 4 vCPUs (AMD EPYC).", "Our DFT code, HSE06 single point with band energies (28 atoms, 81 k-points, bands at 4 k-points): 5.1 min on 16 vCPUs (AMD EPYC).", "Our DFT code, r²SCAN single point with band energies (28 atoms, 108 k-points, bands at 4 k-points): 30 s on 4 vCPUs (AMD EPYC).", "Our DFT code, r²SCAN DFPT Γ-point phonons, permittivity and Born charges with their ground state (28 atoms, 108 k-points, further k-points of its own for the field's response): 1.9 min on 16 vCPUs (AMD EPYC).", "pydefect, finite-size charge corrections, 13 runs: 2 to 4 s each on 4 vCPUs (AMD EPYC), summing to 36 s.", "Its runs, timed or not, include those on the perfect crystal, and the semilocal search for the defect's structures."]}}